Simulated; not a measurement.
{"formula": "Rb2NdYSe4", "space_group": "P2/m", "property": "effective masses", "method": {"name": "r²SCAN+rVV10 without spin–orbit coupling or phonons, as the bare bands' conductivity masses, averaged over each edge's carriers at 300 K", "program": "Our DFT code and BoltzTraP2 26.3.1", "known_error": "We have no test with 4f electrons in the core, and in our tests against HSE06 with spin–orbit coupling, r²SCAN's mean masses were 8% off for the electrons of 12 semiconductors and 13% off for the holes of nine, which were mostly too light."}, "notes": ["A carrier's mass is the harmonic mean over directions.", "The distance to the next band is the least at one k-point, among the states within 0.1 eV of the edge.", "Real 4f levels, which are left out, can lie within the gap, and then take the place of a band edge.", "Coordinates of k are in the reciprocal axes of the conventional cell.", "The remaining notes are on the crystal's structure and ground state.", "Nd is calculated as trivalent, with its 4f electrons held in the core, so their moment and levels are left out. Its PAW file is pslibrary's, regenerated with an added f projector that was set by agreement with VASP.", "The gap in r²SCAN+rVV10 is usually too narrow, but the 4f levels that are left out, above all Pr's and Tb's, can really lie inside a wide gap, and make the real one narrower still."], "values": {"electron_mass_mₑ": 0.56, "electron_masses_by_direction_mₑ": {"along b": 0.47, "at 3° from a": 0.53, "at 3° from the normal to the ab plane": 0.74}, "electron_density_of_states_mass_mₑ": 1.2, "effective_density_of_conduction_states_at_300_K_per_cm3": 3.2e+19, "conduction_bottom_at": "zone-boundary point k = (0.5, 0.5, −0.5)", "distance_to_the_next_conduction_band_eV": 0.02, "hole_mass_mₑ": 0.74, "hole_masses_by_direction_mₑ": {"along a": 0.54, "along b": 0.54, "normal to the ab plane": 3.2}, "hole_density_of_states_mass_mₑ": 1.4, "effective_density_of_valence_states_at_300_K_per_cm3": 4.3e+19, "valence_top_at": "Γ", "distance_to_the_next_valence_band_eV": 0.0}, "structure": {"cell": {"a": 7.395, "b": 4.269, "c": 8.281, "beta": 107.3}, "sites": [["Rb", "1a", 0, 0, 0], ["Rb", "1e", 0.5, 0.5, 0], ["Nd", "1f", 0, 0.5, 0.5], ["Y", "1g", 0.5, 0, 0.5], ["Se", "2m", 0.2411, 0, 0.7022], ["Se", "2n", 0.2737, 0.5, 0.3009]], "relaxed_in": "r²SCAN+rVV10", "starting_structure": "a calculated one from the Alexandria database"}, "ground_state": {"method": "r²SCAN+rVV10", "program": "our DFT code", "energy_above_hull_meV_per_atom": 4, "magnetic_order_without_4f_moments": "none"}, "notes_on_the_results": {"notes": ["The conduction band comes within 0.02 eV of its bottom at Γ too.", "Two bands meet at the valence top, to within 5 meV."]}, "run_times": {"this_property": ["Our DFT code, r²SCAN+rVV10 single point with band energies (8 atoms, 36 k-points, bands at 64 k-points): 35 s on 4 vCPUs (Intel Xeon).", "Our DFT code, r²SCAN+rVV10 single point with band energies, 5 runs (8 atoms, 36 k-points): from 6 s (bands at 118 k-points) to 19 s (bands at 320 k-points) on 16 vCPUs (Intel Xeon), summing to 75 s.", "BoltzTraP2, band interpolation and Boltzmann transport (8 atoms, 5 bands, 691 irreducible k-points): 22 s on 4 vCPUs (AMD EPYC).", "Together these used 24 vCPU-minutes."]}}